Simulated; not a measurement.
{"series": "Core levels after adsorption of ethyl compounds, EtX, on bare CoSi₂(111), ending in a Si–Co–Si trilayer", "what_changes": "the head group X", "about": "These values are gathered from the members' own records, and the series may have further members that aren't given here. A pair of members is compared in the methods that have both. The methods disagree on it if two put it in opposite orders, each by more than any stated margin, and it's otherwise too close to tell if one is within that margin. Signs are counted likewise. A percentage is null where the mean size is within the margin. Agreement between methods doesn't show that they're right.", "quantities": [{"quantity": "O 1s binding energy from the Fermi level, in eV", "methods_and_checks": ["Plane-wave PAW DFT in VASP 6.6.1, as the difference of total energies with and without a core hole, corrected on a surface for the hole's periodic images. Each functional takes the same structure, which r²SCAN+rVV10 in our DFT code relaxed, mostly from a learned potential's proposal. Each element's binding energies are tied to one measured line, so the functionals' agreement on their size shows little, and it's their changes between members that test them. The runs have a frozen core, and on our test molecules r²SCAN's 2p shifts of Al, Si, P and S were on average 6 to 7% larger than all-electron PySCF's, by up to 0.6 eV, and some metals' were off by as large a share or more. A small shift whose initial- and final-state parts nearly cancel can be off by a larger one. A member with unlike atoms of an element gives the sort that its note names. Unless the quantity names an element, that atom can be of another element from one member to the next, as the one that binds comes first. Outside metals each face has its own zero, its vacuum level, so a change of binding energy between faces includes that of their potentials, and spectra wouldn't show it as it stands. Members can differ in their site and coverage, and their own records have the known errors."], "members": [{"member": "EtOH", "note": "1s of O in EtOH, bonded to H and C, and to Si of the surface; its sort is unchecked against measurements", "r²SCAN": 534.15, "RPBE": 534.1, "PBEsol": 534.14}, {"member": "EtCOOH", "note": "1s of O in EtCOOH, bonded to C, and to Si of the surface; its sort is unchecked against measurements", "r²SCAN": 533.14, "RPBE": 532.99, "PBEsol": 533.13}], "agreement": {"margin": 0.1, "all methods": {"on_each_member's_sign": {"agree": 2, "disagree": 0}, "on_each_pair's_order": {"agree": 1, "disagree": 0}}, "RPBE against r²SCAN": {"on_each_member's_sign": {"agree": 2, "disagree": 0}, "on_each_pair's_order": {"agree": 1, "disagree": 0}, "mean_difference": -0.1, "mean_absolute_difference_as_percent_of_the_mean_size": 0.0, "mean_absolute_difference_in_changes_between_members_as_percent_of_their_mean_size": 9.9}, "PBEsol against r²SCAN": {"on_each_member's_sign": {"agree": 2, "disagree": 0}, "on_each_pair's_order": {"agree": 1, "disagree": 0}, "mean_difference": -0.01, "mean_absolute_difference_as_percent_of_the_mean_size": 0.0, "mean_absolute_difference_in_changes_between_members_as_percent_of_their_mean_size": 0.0}}}, {"quantity": "shift of the named atom's line from the free molecule's, in eV", "methods_and_checks": ["Plane-wave PAW DFT in VASP 6.6.1, as the difference of total energies with and without a core hole, corrected on a surface for the hole's periodic images. Each functional takes the same structure, which r²SCAN+rVV10 in our DFT code relaxed, mostly from a learned potential's proposal. Each element's binding energies are tied to one measured line, so the functionals' agreement on their size shows little, and it's their changes between members that test them. The runs have a frozen core, and on our test molecules r²SCAN's 2p shifts of Al, Si, P and S were on average 6 to 7% larger than all-electron PySCF's, by up to 0.6 eV, and some metals' were off by as large a share or more. A small shift whose initial- and final-state parts nearly cancel can be off by a larger one. A member with unlike atoms of an element gives the sort that its note names. Unless the quantity names an element, that atom can be of another element from one member to the next, as the one that binds comes first. Outside metals each face has its own zero, its vacuum level, so a change of binding energy between faces includes that of their potentials, and spectra wouldn't show it as it stands. Members can differ in their site and coverage, and their own records have the known errors."], "members": [{"member": "EtOH", "note": "1s of O in EtOH, bonded to H and C, and to Si of the surface; counted from free EtOH's O bonded to H and C; its sort is unchecked against measurements", "r²SCAN": 0.68, "RPBE": 0.43, "PBEsol": 0.51}, {"member": "EtSH", "note": "2p3/2 of S in EtSH, bonded to H and C, and to Co of the surface; counted from free EtSH's S bonded to H and C; its sort is unchecked against measurements", "r²SCAN": -0.33, "RPBE": -0.53, "PBEsol": -0.44}, {"member": "EtCOOH", "note": "1s of O in EtCOOH, bonded to C, and to Si of the surface; counted from free EtCOOH's O bonded to C; its sort is unchecked against measurements", "r²SCAN": 0.38, "RPBE": 0.1, "PBEsol": 0.2}], "agreement": {"margin": 0.1, "all methods": {"on_each_member's_sign": {"agree": 2, "disagree": 0, "too_close_to_tell": 1}, "on_each_pair's_order": {"agree": 3, "disagree": 0}}, "RPBE against r²SCAN": {"on_each_member's_sign": {"agree": 2, "disagree": 0, "too_close_to_tell": 1}, "on_each_pair's_order": {"agree": 3, "disagree": 0}, "mean_difference": -0.243, "mean_absolute_difference_as_percent_of_the_mean_size": 52.5, "mean_absolute_difference_in_changes_between_members_as_percent_of_their_mean_size": 7.9}, "PBEsol against r²SCAN": {"on_each_member's_sign": {"agree": 3, "disagree": 0}, "on_each_pair's_order": {"agree": 3, "disagree": 0}, "mean_difference": -0.153, "mean_absolute_difference_as_percent_of_the_mean_size": 33.1, "mean_absolute_difference_in_changes_between_members_as_percent_of_their_mean_size": 6.9}}}, {"quantity": "C 1s binding energy from the Fermi level, in eV", "methods_and_checks": ["Plane-wave PAW DFT in VASP 6.6.1, as the difference of total energies with and without a core hole, corrected on a surface for the hole's periodic images. Each functional takes the same structure, which r²SCAN+rVV10 in our DFT code relaxed, mostly from a learned potential's proposal. Each element's binding energies are tied to one measured line, so the functionals' agreement on their size shows little, and it's their changes between members that test them. The runs have a frozen core, and on our test molecules r²SCAN's 2p shifts of Al, Si, P and S were on average 6 to 7% larger than all-electron PySCF's, by up to 0.6 eV, and some metals' were off by as large a share or more. A small shift whose initial- and final-state parts nearly cancel can be off by a larger one. A member with unlike atoms of an element gives the sort that its note names. Unless the quantity names an element, that atom can be of another element from one member to the next, as the one that binds comes first. Outside metals each face has its own zero, its vacuum level, so a change of binding energy between faces includes that of their potentials, and spectra wouldn't show it as it stands. Members can differ in their site and coverage, and their own records have the known errors."], "members": [{"member": "EtOH", "note": "1s of C in EtOH, bonded to 2 H, O and C; its sort is unchecked against measurements", "r²SCAN": 286.86, "RPBE": 286.78, "PBEsol": 286.76}, {"member": "EtSH", "note": "1s of C in EtSH, bonded to 2 H, C and S; its sort is unchecked against measurements", "r²SCAN": 284.83, "RPBE": 284.85, "PBEsol": 284.9}, {"member": "EtCOOH", "note": "1s of C in EtCOOH, bonded to 2 O and C; its sort is unchecked against measurements", "r²SCAN": 287.64, "RPBE": 287.41, "PBEsol": 287.56}], "agreement": {"margin": 0.1, "all methods": {"on_each_member's_sign": {"agree": 3, "disagree": 0}, "on_each_pair's_order": {"agree": 3, "disagree": 0}}, "RPBE against r²SCAN": {"on_each_member's_sign": {"agree": 3, "disagree": 0}, "on_each_pair's_order": {"agree": 3, "disagree": 0}, "mean_difference": -0.0967, "mean_absolute_difference_as_percent_of_the_mean_size": 0.0, "mean_absolute_difference_in_changes_between_members_as_percent_of_their_mean_size": 8.9}, "PBEsol against r²SCAN": {"on_each_member's_sign": {"agree": 3, "disagree": 0}, "on_each_pair's_order": {"agree": 3, "disagree": 0}, "mean_difference": -0.0367, "mean_absolute_difference_as_percent_of_the_mean_size": 0.0, "mean_absolute_difference_in_changes_between_members_as_percent_of_their_mean_size": 6.0}}}, {"quantity": "shift from the substrate's own line, of a surface atom that the species has changed, in eV", "methods_and_checks": ["Plane-wave PAW DFT in VASP 6.6.1, as the difference of total energies with and without a core hole, corrected on a surface for the hole's periodic images. Each functional takes the same structure, which r²SCAN+rVV10 in our DFT code relaxed, mostly from a learned potential's proposal. Each element's binding energies are tied to one measured line, so the functionals' agreement on their size shows little, and it's their changes between members that test them. The runs have a frozen core, and on our test molecules r²SCAN's 2p shifts of Al, Si, P and S were on average 6 to 7% larger than all-electron PySCF's, by up to 0.6 eV, and some metals' were off by as large a share or more. A small shift whose initial- and final-state parts nearly cancel can be off by a larger one. A member with unlike atoms of an element gives the sort that its note names. Unless the quantity names an element, that atom can be of another element from one member to the next, as the one that binds comes first. Outside metals each face has its own zero, its vacuum level, so a change of binding energy between faces includes that of their potentials, and spectra wouldn't show it as it stands. Members can differ in their site and coverage, and their own records have the known errors."], "members": [{"member": "EtOH", "note": "2p3/2 of surface Si bonded to 3 Co and 3 Si, and to O of the species; its sort is unchecked against measurements", "r²SCAN": 0.27, "RPBE": 0.23, "PBEsol": 0.23}, {"member": "EtSH", "note": "2p3/2 of surface Co bonded to 7 Si, and to S of the species; its sort is unchecked against measurements", "r²SCAN": -0.14, "RPBE": -0.15, "PBEsol": -0.13}, {"member": "EtCOOH", "note": "2p3/2 of surface Si bonded to 3 Co and 3 Si, and to O of the species; its sort is unchecked against measurements", "r²SCAN": 0.34, "RPBE": 0.3, "PBEsol": 0.3}], "agreement": {"margin": 0.1, "all methods": {"on_each_member's_sign": {"agree": 3, "disagree": 0}, "on_each_pair's_order": {"agree": 2, "disagree": 0, "too_close_to_tell": 1}}, "RPBE against r²SCAN": {"on_each_member's_sign": {"agree": 3, "disagree": 0}, "on_each_pair's_order": {"agree": 2, "disagree": 0, "too_close_to_tell": 1}, "mean_difference": -0.03, "mean_absolute_difference_as_percent_of_the_mean_size": 12.0, "mean_absolute_difference_in_changes_between_members_as_percent_of_their_mean_size": 6.3}, "PBEsol against r²SCAN": {"on_each_member's_sign": {"agree": 3, "disagree": 0}, "on_each_pair's_order": {"agree": 2, "disagree": 0, "too_close_to_tell": 1}, "mean_difference": -0.0233, "mean_absolute_difference_as_percent_of_the_mean_size": 12.0, "mean_absolute_difference_in_changes_between_members_as_percent_of_their_mean_size": 10.4}}}]}